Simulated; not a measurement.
{"formula": "Pb3Cr2(PO4)4", "space_group": "P2_1/c", "property": "orbital make-up of the electronic states", "method": {"name": "r²SCAN+U (U = 1 eV on Cr), with Löwdin's projections of the states", "program": "our DFT code", "known_error": "In our tests on eleven compounds of Cr to Ni, VASP's U, which acts on other orbitals than our DFT code's, gave the d states 1 to 9 points more of the valence edge, in one made the lowest empty state another band's, and moved the d states' centre up by up to 0.4 eV and the anion's p down by up to 0.6 in the five where those were compared, while another choice of orbitals often changes a share by 10 to 60% of itself."}, "notes": ["Our DFT code projects the states on free atoms' orbitals, made orthogonal by Löwdin's method, and our own script averages over energy, so counts and shares are approximate.", "A shell's centre is the mean energy of the middle 80% of its filled states, over all its element's atoms, and its marks are the means around their 10% and 90% points. Its count includes its share of the bonds, so a formally empty shell has one too.", "What a shell has below the lowest energy that is counted, as in the 2s bands of N, O and F, is left out, so its count can be short.", "Energies are from the valence-band top, and states are counted down to −12 eV, or −17 for Pb 6s. A shell may have gaps between its marks, so its centre is a mean and needn't be a level. Weight in a distant band can pull a mark far out, and the centre too.", "The U lowers the filled states of the shell that it acts on and raises the empty ones, so these figures depend on its size.", "The shares of the highest filled and the lowest empty state are means over any states that are degenerate with them. Those within 0.3 eV can differ, since a flatter band nearby can outweigh that state.", "The rest of the states lies in shells that aren't named, such as most elements' outer s, or in no orbital, as between the atoms. Most metals' empty p shells aren't projected on, so their neighbours' counts and shares take in part of that weight.", "These states are calculated without spin–orbit coupling, which would split Pb 6p.", "The remaining notes are on the crystal's structure and ground state.", "In our tests on oxides, the gap in r²SCAN with a U missed measured ones by 0.5 eV on average, and was about as often too wide as too narrow.", "r²SCAN+U can choose the wrong magnetic order, or give one to a crystal that really has none."], "structure": {"cell": {"a": 8.97, "b": 9.004, "c": 9.311, "beta": 116.79}, "sites": [["Pb", "2a", 0, 0, 0], ["Pb", "4e", 0.2996, 0.2069, 0.5289], ["Cr", "4e", 0.248, 0.631, 0.2447], ["P", "4e", 0.0193, 0.6381, 0.8441], ["P", "4e", 0.4251, 0.5894, 0.6403], ["O", "4e", 0.0803, 0.0033, 0.7574], ["O", "4e", 0.0939, 0.7053, 0.7371], ["O", "4e", 0.1001, 0.2478, 0.6343], ["O", "4e", 0.1563, 0.5894, 0.0086], ["O", "4e", 0.3133, 0.0428, 0.1281], ["O", "4e", 0.3881, 0.0461, 0.7592], ["O", "4e", 0.3914, 0.6507, 0.4764], ["O", "4e", 0.4096, 0.7171, 0.7439]], "relaxed_in": "r²SCAN+U (U = 1 eV on Cr)", "starting_structure": "a measured one from the Crystallography Open Database"}, "values": {"filled_shells": {"Pb 6s": {"electrons_per_atom": 1.9, "centre_eV": -5.37, "lower_mark_eV": -8.3, "upper_mark_eV": -1.0}, "Pb 6p": {"electrons_per_atom": 0.8, "centre_eV": -3.68, "lower_mark_eV": -6.9, "upper_mark_eV": -1.3}, "Cr 3d": {"electrons_per_atom": 4.0, "centre_eV": -2.16, "lower_mark_eV": -6.0, "upper_mark_eV": -0.2}, "P 3p": {"electrons_per_atom": 1.0, "centre_eV": -5.57, "lower_mark_eV": -6.9, "upper_mark_eV": -3.0}, "O 2p": {"electrons_per_atom": 5.0, "centre_eV": -3.39, "lower_mark_eV": -7.0, "upper_mark_eV": -1.0}}, "shares_within_0.3_eV_of_the_valence_band_top_percent": {"O 2p": 50, "Cr 3d": 43, "Pb 6s": 3, "Pb 6p": 1, "the rest": 3}, "shares_within_0.3_eV_of_the_conduction_band_bottom_percent": {"Cr 3d": 70, "O 2p": 14, "P 3p": 2, "Pb 6p": 2, "the rest": 13}, "shares_of_the_highest_filled_state_percent": {"O 2p": 57, "Cr 3d": 31, "Pb 6s": 9, "the rest": 3}, "shares_of_the_lowest_empty_state_percent": {"Cr 3d": 71, "O 2p": 10, "P 3p": 2, "Pb 6p": 2, "the rest": 14}}, "ground_state": {"method": "r²SCAN+U", "program": "our DFT code", "energy_above_hull_meV_per_atom": 0, "magnetic_order": "antiferromagnetic"}, "run_times": {"this_property": ["Our DFT code, r²SCAN+U single point with density of states (50 atoms, 3×3×3 k-mesh, 294-point k-mesh for the density of states, spin-polarised): 7.9 min on 16 vCPUs (AMD EPYC)."]}}